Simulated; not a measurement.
{"formula": "NiSnF6", "space_group": "R-3", "property": "lattice thermal conductivity", "of": {"temperature_K": 600}, "method": {"name": "the phonons' Boltzmann equation with three-phonon, four-phonon and isotope scattering but none by spins, and wave-like tunnelling between branches, on forces from r²SCAN+U", "program": "The DFT code, phono3py 4.13 and FourPhonon 1.3, with our own scripts for the force constants", "known_error": "In our test of r²SCAN near 300 K on 7 crystals with such strongly damped phonons, it was typically a factor of 1.4 from the measured value, and mostly too low. None of those was a metal or a magnet, or held hydrogen."}, "notes": ["The crystal is taken as perfectly ordered, and any mixing of its elements on one kind of site, as in a solid solution, would usually lower the conductivity, and greatly if their masses differ widely.", "The conductivity is a mean over directions, for the perfect lattice as it is at 0 K, whether or not that survives to this temperature.", "The force constants were fitted to the forces in 84 randomly displaced supercells, with Born charges found by perturbation theory with PBEsol+U, on the crystal as relaxed in that, with a U of 6.2 eV on Ni.", "The forces are those of the antiferromagnetic state that was calculated, at 0 K. Heat that the spins carry is left out, and so is their scattering of phonons. That scattering would lower the lattice's part, above all where the spins are disordered. In our test at 300 K, MnF₂, MnO and MnTe, and NiO and Fe₂O₃ with a U, came out at 0.7 to 1.4 times their measured conductivities, but Cr₂O₃ at 3.4 times.", "The strongest bonds set the cubic forces' share, which says little of a loosely held atom.", "The carriers' medians are weighted by the heat that each mode carries, and that of the free path needn't be the product of the other two. These medians follow whichever modes still carry the heat, so more scattering can raise them.", "Branches are counted from the lowest at each wavevector.", "The phonons' mesh has 1,089 wavevectors, and a listed mode's share of the heat is that of all its equivalent wavevectors together. The modes nearest Γ also stand for the longer waves that the mesh misses, so their shares, and those of the lowest frequencies, depend on the mesh. The four-phonon rates are sampled at random, so the lifetime and share of a mode that is scattered mostly that way can be far off.", "Tunnelling between branches is in the conductivity, and is left out of the shares of the heat and of the medians.", "The grains' walls are taken to scatter every phonon. The values by axis within one grain have the bulk crystal's tunnelling.", "The heat capacity and the diffusivity too are the vibrations' alone.", "Wavevectors q are in the reciprocal axes of the conventional cell.", "The values leave out spin–orbit coupling.", "The remaining notes are on the crystal's structure and ground state.", "In our tests on five chlorides and bromides, the gap in r²SCAN with a U was up to 1.5 eV too narrow. We have tested no fluoride, whose gap may be several eV too narrow.", "r²SCAN+U can choose the wrong magnetic order, or give one to a crystal that really has none."], "caution": "Some of these results are doubtful; see the notes after them.", "values": {"conductivity_W_per_m_K": 3.5, "conductivity_by_axis_W_per_m_K": {"a": 3.0, "b": 3.0, "c": 4.4}, "isotopically_pure_conductivity_W_per_m_K": 3.5, "conductivity_in_100_nm_grains_W_per_m_K": 3.0, "conductivity_by_axis_within_one_100_nm_grain_W_per_m_K": {"a": 2.7, "b": 2.7, "c": 3.7}, "frequency_below_which_heat_is_carried_in_100_nm_grains_cm-1": {"50%": 69, "90%": 168}, "percent_of_heat_by_the_lowest_three_branches_in_100_nm_grains": 85, "lattice_thermal_diffusivity_mm2_per_s": 1.1, "isochoric_heat_capacity_MJ_per_m3_K": 3.04, "heat_carriers": {"median_free_path_nm": 9.7, "median_speed_km_per_s": 2.9, "median_lifetime_ps": 3.3, "percent_of_heat_capacity_that_carries_half_the_heat": 2.1}, "frequency_below_which_heat_is_carried_cm-1": {"50%": 62, "90%": 150}, "percent_of_heat_by_frequency_cm-1": {"0 to 25": 13, "25 to 50": 24, "50 to 75": 26, "75 to 100": 21, "100 to 125": 5, "125 to 150": 2, "150 to 175": 2, "175 to 200": 1, "200 to 225": 1, "225 to 250": 1, "over 250": 4}, "percent_of_heat_by_branch": {"1": 38, "2": 31, "3": 18, "4": 1, "5": 1, "6": 1, "7 to 24": 9}, "modes_that_carry_the_most_heat": [{"branch": 1, "at": "q = (1/11, 0, 0)", "equivalent_wavevectors": 6, "frequency_cm-1": 18, "speed_km_per_s": 3.8, "lifetime_ps": 30, "percent_of_heat": 5.2}, {"branch": 2, "at": "q = (1/11, 0, 0)", "equivalent_wavevectors": 6, "frequency_cm-1": 19, "speed_km_per_s": 3.6, "lifetime_ps": 23, "percent_of_heat": 3.7}, {"branch": 2, "at": "q = (0, 1/11, 1/3)", "equivalent_wavevectors": 6, "frequency_cm-1": 25, "speed_km_per_s": 3.2, "lifetime_ps": 19, "percent_of_heat": 2.4}, {"branch": 3, "at": "q = (1/11, 0, 0)", "equivalent_wavevectors": 6, "frequency_cm-1": 28, "speed_km_per_s": 4.8, "lifetime_ps": 8.4, "percent_of_heat": 2.4}, {"branch": 1, "at": "q = (0, 1/11, 1/3)", "equivalent_wavevectors": 6, "frequency_cm-1": 23, "speed_km_per_s": 2.5, "lifetime_ps": 20, "percent_of_heat": 1.5}, {"branch": 1, "at": "q = (1/11, 0, 1/3)", "equivalent_wavevectors": 6, "frequency_cm-1": 20, "speed_km_per_s": 1.9, "lifetime_ps": 29, "percent_of_heat": 1.3}, {"branch": 3, "at": "q = (0, 0, 1/3)", "equivalent_wavevectors": 2, "frequency_cm-1": 36, "speed_km_per_s": 4.4, "lifetime_ps": 12, "percent_of_heat": 1.2}, {"branch": 2, "at": "q = (1/11, 1/11, 1/3)", "equivalent_wavevectors": 6, "frequency_cm-1": 36, "speed_km_per_s": 3.7, "lifetime_ps": 8.9, "percent_of_heat": 1.2}], "heat_capacity_weighted_anharmonic_linewidth_percent_of_frequency": 5.9, "cubic_forces_at_classical_thermal_displacements_percent_of_harmonic": 27, "four_phonon_percent_of_heat_carrying_phonons_scattering": 21, "tunnelling_percent_of_conductivity": 15}, "structure": {"cell": {"a": 5.087, "c": 13.856}, "sites": [["Ni", "3a", 0, 0, 0], ["Sn", "3b", 0, 0, 0.5], ["F", "18f", 0.0021, 0.3675, 0.2492]], "relaxed_in": "r²SCAN+U (U = 2.4 eV on Ni)", "starting_structure": "a calculated one from the Materials Project"}, "ground_state": {"method": "r²SCAN+U", "program": "dft", "energy_above_hull_meV_per_atom": 0, "magnetic_order": "antiferromagnetic"}, "notes_on_the_results": {"notes": ["The conductivity would be 24% higher without four-phonon scattering, and 1% lower in the relaxation-time approximation.", "Our own correction for the longest sound waves, which phono3py's mesh samples poorly, gives 8% of the conductivity.", "Tunnelling isn't calculated again for the mean values without four-phonon scattering, with one isotope of each element and in grains, but is held at 0.51 W/(m K).", "By the fitted force constants, the lowest optical mode at Γ is 131 cm⁻¹, with 100% of its kinetic energy on F; and the lowest mode of the waves that double the cell, at q = (0, 1/2, 1), is 66 cm⁻¹, with 46% of its kinetic energy on Sn, 31% on F and 23% on Ni.", "At 600 K its phonons are strongly damped. Heat then also shifts their frequencies, which is left out, and can change the value by a third or more.", "A separate calculation of its harmonic spectrum, by frozen waves, found no imaginary mode at its own wavevectors."]}, "run_times": {"this_property": ["Drawing of randomly displaced supercells: 3 s on 4 vCPUs (AMD EPYC).", "r²SCAN+U single point, 88 runs (spin-polarised): from 13 s (48 atoms, 6 k-points) to 51 s (80 atoms, 2×2×2 k-mesh) on 16 vCPUs (AMD EPYC), summing to 38 min.", "PBEsol+U single point, 2 runs (16 atoms, spin-polarised): 9 s (49 k-points) and 20 s (196 k-points) on 4 vCPUs (AMD EPYC).", "PBEsol+U relaxation (16 atoms, 49 k-points, spin-polarised, 7 steps): 8 s on 16 vCPUs (AMD EPYC).", "PBEsol+U single point with band energies, 2 runs (16 atoms, 196 k-points, spin-polarised): 8 s (bands at 10 k-points) and 13 s (bands at 47 k-points) on 16 vCPUs (AMD EPYC).", "PBEsol+U DFPT permittivity and Born charges with their ground state (16 atoms, 49 k-points, spin-polarised): 63 s on 16 vCPUs (AMD EPYC).", "phono3py and FourPhonon, phonon Boltzmann transport with three-phonon scattering and randomly sampled four-phonon processes, after a fit of force constants to given forces (8 atoms, 1,089 three-phonon q-points): 3.4 min on 16 vCPUs (AMD EPYC).", "Together these used 11 vCPU-hours."]}}